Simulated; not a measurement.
{"formula": "Li2ZnAt4", "space_group": "I-42m", "property": "refractive index and optical absorption", "method": {"name": "r²SCAN with spin–orbit coupling, by independent particles, with the shift that would give HSE06's gap without the coupling, and without excitons, local fields or phonons", "program": "dft", "known_error": "In our tests it missed 15 measured gaps of compounds of Tl, Pb or Bi by 0.4 eV on average, mostly too low, and eight refractive indices were 4% too high."}, "notes": ["Each transition is smeared by 0.1 eV, which limits how well an onset is placed.", "The onsets rest on HSE06's gap, which is too narrow in such halides, and leave out excitons, which lower a real edge and so take back part of that error. In our tests on five, that gap lay from 1.5 eV under the measured edge of absorption to 0.3 above it.", "The remaining notes are on the crystal's structure and ground state.", "Nearly all the compounds of At from which the hull is built are copies of like elements' compounds, so a missing competing phase is likelier than usual.", "Spin–orbit coupling, left out unless a result names it, is strong in At. In our r²SCAN tests it raised four astatides' formation energies by 0.2 eV per At atom, lowered KAtF₄'s by as much, and narrowed the astatides' gaps by up to 0.9 eV.", "The gap in r²SCAN+rVV10 is typically 20 to 30% too narrow, by our tests.", "With spin–orbit coupling a gap in r²SCAN+rVV10 is usually too narrow, so it needn't be nearer the real one than the gap without."], "caution": "The crystal's structure or ground state is in some doubt; see the notes after the results.", "structure": {"cell": {"a": 6.479, "c": 12.403}, "sites": [["Li", "4d", 0, 0.5, 0.25], ["Zn", "2a", 0, 0, 0], ["At", "8i", 0.2514, 0.2514, 0.1163]], "relaxed_in": "r²SCAN+rVV10", "starting_structure": "a guess, made by putting other elements into another crystal's structure, with its cell estimated from like compounds, by learned potentials and a fit to DFT's volumes"}, "values": {"refractive_index_at_long_wavelengths": 2.14, "electronic_permittivity": 4.56, "refractive_index_at_589_nm": 2.3, "refractive_index_at_589_nm_by_polarisation": {"across c": 2.31, "along c": 2.3}, "birefringence_at_long_wavelengths": 0.011, "birefringence_at_589_nm": 0.008, "abbe_number": null, "onset_of_direct_absorption_at_1_per_μm_eV": 2.43, "onset_above_band_gap_eV": 0.03, "onset_of_direct_absorption_at_10_per_μm_eV": 3.27, "direct_absorption_at_589_nm_per_μm": 0, "efficiency_of_an_ideal_solar_cell_0.5_μm_thick_by_direct_absorption_percent": 13.5}, "ground_state": {"method": "r²SCAN+rVV10", "program": "dft", "energy_above_hull_meV_per_atom": 14, "magnetic_order": "none"}, "notes_on_the_results": {"notes": ["Every transition is moved up by 0.40 eV, which without the coupling would make the least direct gap 3.28 eV, as in HSE06. The coupling narrows r²SCAN's least direct gap by 0.88 eV, to 2.00 eV, which the shift makes 2.40 eV. It narrows r²SCAN's band gap by 0.88 eV, and the same change turns the 3.28 eV in HSE06 into 2.40 eV.", "The polarisations' onsets lie close together: their spread, from where one reaches 1 per μm to where all do, is 0.01 eV.", "Up to 9 eV, the mean ε₂, smoothed by 0.1 eV, has peaks of 3.1 at 3.5 eV and 6.3 at 7.5 eV.", "The mean index rises by 0.1980 from 656 to 486 nm, for an Abbe number of 6.6, which doesn't count, since the crystal absorbs at or near those wavelengths.", "Sunlight (AM1.5G) offers 7.5 mA/cm² above the band gap of 2.40 eV, of which a film 500 nm thick on a mirror, with no reflection at its front, absorbs 7.0. With only the radiative loss of a perfect absorber with that gap, a film's efficiency would be 13.5%.", "Without the coupling, by the same functional and shift, absorption would reach 1 per μm at 3.30 eV, which is 0.02 eV above its band gap of 3.28 eV; the index at 589 nm would be 2.17; the Abbe number would be 14.3; a film's efficiency would be 2.2%.", "HSE06's own gap with the coupling is 2.30 eV, where this spectrum takes 2.40.", "The remaining notes are on the crystal's structure and ground state.", "Another structure of this formula, one built by analogy with a form of Li₂ZnI₄, in space group Pnma, lies 10 meV per atom below the crystal."]}, "run_times": {"this_property": ["r²SCAN single point, 2 runs (7 atoms): 13 s (32 k-points) and 25 s (147 k-points) on 4 vCPUs (Intel Xeon).", "r²SCAN single point with band energies, 2 runs (7 atoms, 32 k-points): 16 s (bands at 3 k-points) and 42 s (bands at 39 k-points) on 4 vCPUs (Intel Xeon).", "HSE06 single point with band energies (7 atoms, 32 k-points, bands at 3 k-points): 35 s on 16 vCPUs (Intel Xeon).", "r²SCAN+SOC single point with band energies (7 atoms, 32 k-points, with a search for the band edges over many further k-points): 87 s on 16 vCPUs (Intel Xeon).", "r²SCAN+SOC single point with independent-particle optics (7 atoms, 75 k-points, 4,800-point k-mesh for the optics, 90 empty bands): 49 min on 16 vCPUs (Intel Xeon).", "r²SCAN single point with independent-particle optics (7 atoms, 75 k-points, 4,800-point k-mesh for the optics, 45 empty bands): 4.6 min on 16 vCPUs (Intel Xeon).", "r²SCAN single point with independent-particle optics (7 atoms, 75 k-points, 45 empty bands, k·p interpolation between the k-points): 2.0 min on 4 vCPUs (Intel Xeon).", "Together these used 15 vCPU-hours."]}}